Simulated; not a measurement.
{"formula": "InSBr", "space_group": "P3m1", "property": "electric field gradients and quadrupole couplings", "method": {"name": "r²SCAN+rVV10", "program": "dft", "known_error": "In our tests on 74 crystals, 83 quadrupole couplings of various elements lay typically 10% from the measured ones, and within 25% four times in five, though small ones can be far off."}, "notes": ["The gradients are for atoms at rest. Vzz is the tensor's principal value of largest size. A coupling is the size of eQVzz/h, for the isotope's tabulated quadrupole moment Q (Stone, IAEA, INDC(NDS)-0833, 2021).", "Spin–orbit coupling is left out, which can move the gradients at and beside In. In our tests it moved some heavy elements' by next to nothing, and Bi's in Bi₂Se₃ by over half.", "The remaining notes are on the crystal's structure and ground state.", "The gap in r²SCAN+rVV10 is typically 20 to 30% too narrow, by our tests."], "structure": {"cell": {"a": 3.834, "c": 6.15}, "sites": [["In", "1a", 0, 0, 0], ["S", "1b", "1/3", "2/3", 0.1959], ["Br", "1c", "2/3", "1/3", 0.7019]], "relaxed_in": "r²SCAN+rVV10", "starting_structure": "a calculated one from the Alexandria database"}, "values": {"sites": {"In": {"Vzz_1e21_V_per_m2": 9.43, "asymmetry": 0.0, "isotope": "115In", "quadrupole_coupling_size_MHz": 176, "highest_NQR_line_MHz": 29.3}, "S": {"Vzz_1e21_V_per_m2": -5.41, "asymmetry": 0.0, "isotope": "33S", "quadrupole_coupling_size_MHz": 9.07, "highest_NQR_line_MHz": 4.54}, "Br": {"Vzz_1e21_V_per_m2": -2.04, "asymmetry": 0.0, "Vzz_axis": "along c", "isotope": "79Br", "quadrupole_coupling_size_MHz": 15.2, "highest_NQR_line_MHz": 7.61}}}, "ground_state": {"method": "r²SCAN+rVV10", "program": "dft", "energy_above_hull_meV_per_atom": 0, "magnetic_order": "none"}, "notes_on_the_results": {"notes": ["By Löwdin's projections, Br's p orbital along the axis of Vzz holds 1.79 electrons, and the two across it 1.75 each on average. These counts move charge from anions to cations, so they compare only between sites with like neighbours, and to about 0.03 electron. In our tests an imbalance of under 0.2 electron followed the gradient poorly."]}, "run_times": {"this_property": ["r²SCAN+rVV10 single point with electric field gradients (3 atoms, 576 k-points): 7 s on 4 vCPUs (Intel Xeon).", "r²SCAN+rVV10 single point (3 atoms, 576 k-points): 10 s on 4 vCPUs (Intel Xeon).", "Together these used 68 vCPU-seconds."]}}